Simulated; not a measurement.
{"step": "ScCp2Cl* + AlI3* → ScCp2* + AlClI3*", "abbreviations": {"Cp": "cyclopentadienyl, C5H5"}, "face": "Al₃Sc(111)", "about": "Part of a network of reactions for the thermal atomic layer deposition of Al3Sc on itself. The slab was cut from the crystal at rev-vdW-DF2's lattice (a = 4.094 Å), and is 7.3 Å thick, with its lowest 50% of atoms held and Al and Sc outermost. In rev-vdW-DF2 it had the lowest surface energy of 9 endings of 5 low-index faces that aren't polar, each in its smallest cell, at chemical potentials midway between those of the film's equilibria with its two neighbouring solids. In rev-vdW-DF2's tests of this slab with Cl, CO and an adatom, a finer k-mesh than the energies' moved an energy of adsorption by up to 0.03 eV (2.3%), a wider cell (where the site was the same) by 0.04 eV (2.8%), and more held layers by 0.11 eV (7.6%), where the percentages are of those energies' mean size.", "method": "Plane-wave PAW DFT in our DFT code. rev-vdW-DF2 made the structures and vibrations, from starts that learned potentials proposed, and r²SCAN+rVV10, optB88-vdW and RPBE are single points on those structures. optB88-vdW is close kin to rev-vdW-DF2, so their agreement shows little, and RPBE has no dispersion, so it binds large fragments too weakly. A star marks what is adsorbed. Each fragment is alone in its cell on a clean face, where a film that grows is crowded and rough. Energies are electronic, with no zero-point energy unless they say so. The slab is Al84Sc28, with its lowest 56 atoms held, in a cell of 2.03 nm² by 27.5 Å, with a dipole correction. Its k-mesh is 2×2 shifted for structures and 2×2 shifted for energies, which are extrapolated from a Gaussian smearing of 0.2 eV. Each energy had a search for lower electronic states. rev-vdW-DF2's also tested for a magnet, and the other methods have spin only where it found one. Wavenumbers are with the slab held still, so by the reduced mass the stretch of a bond to one of its atoms is too low, by up to about half where that atom is much the lighter. Reactants and products are each at their lowest found, and apart, from runs that aren't among those timed here. For a metal complex that any cycle doses, a whole silane, H2, O2, O3 and N2O, that is only among the forms in which it lands from the gas. Atoms count as bonded within 1.22 times the sum of their covalent radii plus 0.1 Å, and hollows of different stacking aren't told apart.", "search": "The learned potential PET-MAD began 18 scans and 40 guesses with the bonds half made, and refined the lowest, which it also tried at 24 other places. Another learned potential climbed from 32 copies of the lowest tops. DFT tried 5 of the lowest paths, and a lower one may exist. Moves between sites and conformers are taken to be faster than the step. One calculator jumped between all these structures, which is the likely cause of any warning on its trajectory's energy.", "known_errors": ["Against 15 barriers of small molecules on Ru, Rh, Ir and NiAl, derived from measurements (three are those of functionals that match molecular beams, one of them RPBE), the mean absolute error was 0.41 eV (46% of the mean size) in rev-vdW-DF2, 0.50 (55%) in r²SCAN+rVV10, 0.35 (39%) in optB88-vdW and 0.16 (18%) in RPBE. On average rev-vdW-DF2 put the 7 from the gas 0.56 eV (77%) too low, the 5 splittings on the surface 0.29 eV (31%) too low and the 3 recombinations 0.28 eV (22%) too high. In rev-vdW-DF2, 29 differences between them of over 0.2 eV (0.87 on average) were 58% off, and 86% had the right sign. So rev-vdW-DF2 missed our pass mark (0.2 eV and 25%, with differences under 50% off and 85% right in sign). RPBE met it. Trends between faces are barely tested. No measured case had a halogen, a precursor or a large ligand, or was on Mo or a silicide.", "In all 26 whole reactions that were checked against tabulated enthalpies (of metal halides, carbonyls and RuO₄), all four methods put the way from the gaseous precursor to the film too far uphill, by a mean 1.6 to 1.9 eV a molecule (47% to 57% of the mean size). Their spread doesn't show this error, and how it's shared among the steps is unknown.", "A random 162 steps were searched again on PET-MAD alone, about three times as hard and from another seed. In rev-vdW-DF2 its top was over 0.1 eV lower (about 14% of a typical barrier) in 24, and that much higher in 11. Only 10 of the lower ones were converged saddles that lead to the products, and those were at most 0.5 eV lower.", "As a test of the program alone, VASP made r²SCAN+rVV10 single points on the same structures for 1099 steps of smaller fragments without spin. Its barriers differed from our DFT code's by a mean 0.004 eV (0.6% of their mean size), and by at most 0.03."], "outcome": "The top is a saddle that was converged on DFT's forces, with a negative curvature along its mode. DFT relaxations from its two sides gave the structures before and after it. Those could stop at 0.05 eV/Å, so either may be a shelf and no true minimum.", "top_above_the_reactants_eV": {"rev-vdW-DF2": 0.78, "r²SCAN+rVV10": 0.86, "optB88-vdW": 0.81, "RPBE": 1.04, "range": "0.26 eV, 30% of their mean size (0.08 eV without RPBE)"}, "reaction_energy_eV": {"rev-vdW-DF2": 0.76, "r²SCAN+rVV10": 0.76, "optB88-vdW": 0.8, "RPBE": 1.02, "range": "0.26 eV, 31% of their mean size (0.04 eV without RPBE)", "signs": "agree"}, "rates": {"about": "By transition-state theory, at kT/h over the highest in free energy of the top and the two sides, with no tunnelling, diffusion or count of equivalent paths. Where two fragments meet, a constant is per site, and is to be multiplied by both coverages. The adsorbate's atoms vibrate harmonically on a rigid slab, with imaginary modes and those under 50 cm⁻¹ raised to that, which understates the entropy of what is loosely bound.", "°C": [200, 300, 400], "forward": {"rev-vdW-DF2_zero_point_change_to_the_top_eV": -0.04, "rev-vdW-DF2_prefactor_over_the_top_at_300_°C_per_s": "3.0e+12", "log10_rate_constant_per_s": {"rev-vdW-DF2": [4.5, 5.9, 6.9], "r²SCAN+rVV10": [3.6, 5.2, 6.3], "optB88-vdW": [4.2, 5.7, 6.7], "RPBE": [1.8, 3.7, 5.0], "range": [2.7, 2.2, 1.9], "range_without_RPBE": [0.9, 0.7, 0.6]}}, "backward": {"rev-vdW-DF2_zero_point_change_to_the_top_eV": 0.0, "rev-vdW-DF2_prefactor_over_the_top_at_300_°C_per_s": "1.1e+13", "log10_rate_constant_per_s": {"rev-vdW-DF2": [12.8, 12.9, 12.9], "r²SCAN+rVV10": [12.0, 12.2, 12.3], "optB88-vdW": [13.0, 13.0, 13.0], "RPBE": [12.8, 12.9, 12.9], "range": [1.0, 0.8, 0.7], "range_without_RPBE": [1.0, 0.8, 0.7]}}}, "in_rev-vdW-DF2": {"apart": {"ScCp2Cl*": "Cl to 1 Sc", "AlI3*": "Al to 2 Al and 1 Sc; I to 1 Sc (×3)", "AlClI3*": "I to 1 Sc (×3)", "ScCp2*": "Sc to 3 Al and 1 Sc; C to 1 Sc (×5)"}, "along_the_path": {"before": {"eV_against_the_top_on_the_structures_mesh": -0.67, "parting_Sc1–Cl22_Å": 2.69, "forming_Cl22–Al23_Å": 5.97, "bonded": "Sc to 1 Al; C to 1 Sc; H to 1 Sc; Cl to 1 Al and 1 Sc; Al to 2 Al and 1 Sc; I to 1 Sc (×3)"}, "top": {"eV_against_the_top_on_the_structures_mesh": 0.0, "parting_Sc1–Cl22_Å": 4.57, "forming_Cl22–Al23_Å": 3.18, "bonded": "Sc to 1 Al and 1 Sc; C to 1 Sc; H to 1 Sc; Cl to 1 Sc; Al to 1 Al; I to 1 Al and 1 Sc (×2)"}, "after": {"eV_against_the_top_on_the_structures_mesh": -0.49, "parting_Sc1–Cl22_Å": 4.55, "forming_Cl22–Al23_Å": 2.25, "bonded": "Sc to 1 Al and 1 Sc; C to 1 Sc; H to 1 Sc; Cl to 1 Sc; Al to 2 Al and 1 Sc; I to 1 Al and 1 Sc (×2)"}}, "at_the_top": {"bonds_to_the_slab_Å": {"Sc1–Al(s)": [3.09], "Sc1–Sc(s)": [3.62], "C2–Sc(s)": [2.72], "H3–Sc(s)": [2.18], "Cl22–Sc(s)": [2.38], "Al23–Al(s)": [2.57], "I25–Sc(s)": [2.96], "I25–Al(s)": [3.24], "I26–Al(s)": [3.0], "I26–Sc(s)": [3.17]}, "own_bonds_Å": {"Sc1–C2": 2.48, "Sc1–C4": 2.51, "C2–C4": 1.43, "Sc1–C6": 2.48, "C4–C6": 1.41, "Sc1–C8": 2.46, "C6–C8": 1.43, "Sc1–C10": 2.48, "C2–C10": 1.43, "C8–C10": 1.41, "Sc1–C12": 2.5, "Sc1–C14": 2.48, "C12–C14": 1.42, "Sc1–C16": 2.49, "C14–C16": 1.42, "Sc1–C18": 2.47, "C16–C18": 1.42, "Sc1–C20": 2.49, "C12–C20": 1.42, "C18–C20": 1.42, "Al23–I24": 2.54, "Al23–I25": 2.92, "Al23–I26": 2.85}, "bader_charge_e": -1.3, "bader_charges_e": {"Sc1": 1.59, "C2": -0.28, "C4": -0.14, "C6": -0.13, "C8": -0.14, "C10": -0.15, "C12": -0.16, "C14": -0.16, "C16": -0.12, "C18": -0.15, "C20": -0.15, "Cl22": -0.71, "Al23": 1.01, "I24": -0.69, "I25": -0.65, "I26": -0.66}, "work_function_eV": {"clean": 4.43, "with_it": 4.25}, "d_band_centre_of_the_bonded_atoms_when_clean_eV": 1.96, "largest_move_of_a_slab_atom_Å": 0.27, "wavenumbers_cm-1": "68i 17 18 29 31 34 38 46 53 56 63 66 73 78 83 89 93 96 106 115 186 196 227 246 249 252 291 327 345 371 587 593 595 598 690 768 775 791 799 820 823 825 830 849 854 888 893 932 976 990 1009 1023 1040 1043 1052 1060 1124 1126 1222 1235 1339 1353 1360 1366 1415 1417 1426 1427 2803 3079 3117 3118 3119 3122 3132 3136 3148 3153", "structure_Å": "Sc1 0.00 0.00 2.92; C2 1.55 -1.91 2.64; H3 2.03 -2.47 1.81; C4 0.46 -2.42 3.41; H5 -0.22 -3.20 3.09; C6 0.44 -1.73 4.63; H7 -0.27 -1.89 5.44; C8 1.54 -0.81 4.65; H9 1.80 -0.14 5.46; C10 2.24 -0.94 3.43; H11 3.13 -0.39 3.13; C12 -2.02 1.46 3.04; H13 -2.78 1.52 2.26; C14 -2.09 0.56 4.14; H15 -2.84 -0.21 4.29; C16 -1.02 0.87 5.01; H17 -0.80 0.39 5.96; C18 -0.27 1.93 4.44; H19 0.63 2.40 4.85; C20 -0.90 2.31 3.23; H21 -0.57 3.12 2.58; Cl22 2.21 3.97 2.46; Al23 2.24 7.15 2.33; I24 3.40 6.86 4.57; I25 2.05 10.05 2.53; I26 -0.57 6.76 2.55; Sc(s) 1.26 -1.64 -0.05; Al(s) -0.93 0.23 -0.02; Sc(s) 2.37 4.02 0.08; Al(s) 2.91 6.89 -0.14; Sc(s) 3.43 9.75 -0.07; Al(s) 1.26 11.76 -0.11; Sc(s) -1.98 7.81 -0.08; Al(s) 0.24 5.95 -0.22"}}, "notes": ["ScCp2Cl* is taken as it lands from the gas, with no full bond from its Sc to the slab. A form with one may be much lower, and may be the one in which it lands on another face.", "Whatever has over nine atoms other than H is in a wider cell than the rest. Each energy is taken against its own cell's clean slab.", "Past the top further bonds part, to give ScCp2* + AlClI2* + I*, so the path doesn't end at the equation's products, and any backward rate follows only from detailed balance."], "run_times": ["a search for a fragment's poses with the learned potential PET-MAD (134 atoms): 1,449 s on 16 vCPUs (Intel Xeon).", "a search for a step's saddles with the learned potential PET-MAD (138 atoms): 2,859 s on 16 vCPUs (AMD EPYC).", "rev-vdW-DF2 search for a saddle and its ends in our DFT code, with the learned potential PET-MAD choosing the steps, 2 runs (138 atoms): 3,564 to 27,311 s each on 16 vCPUs (Intel Xeon).", "rev-vdW-DF2 relaxation of a slab in our DFT code (112 atoms): 53 s on 16 vCPUs (AMD EPYC).", "rev-vdW-DF2 single point on a slab in our DFT code, with a search for lower electronic states, 3 runs (112 to 138 atoms): 47 to 572 s each on 16 vCPUs (AMD EPYC, Intel Xeon).", "r²SCAN+rVV10 single point on a slab in our DFT code, with a search for lower electronic states, 2 runs (112 to 138 atoms): 153 to 254 s each on 16 vCPUs (AMD EPYC, Intel Xeon).", "optB88-vdW single point on a slab in our DFT code, with a search for lower electronic states, 2 runs (112 to 138 atoms): 37 to 82 s each on 16 vCPUs (AMD EPYC, Intel Xeon).", "RPBE single point on a slab in our DFT code, with a search for lower electronic states, 2 runs (112 to 138 atoms): 37 to 40 s each on 16 vCPUs (AMD EPYC).", "searches for saddles and their ends with a learned potential, and not DFT (138 atoms): 27 s on one shared H100.", "rev-vdW-DF2 force constants of an adsorbate by finite differences in our DFT code, 5 runs (138 atoms): 756 to 4,895 s each on 16 vCPUs (AMD EPYC, Intel Xeon)."]}